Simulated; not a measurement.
{"formula": "BiAl2Se4", "space_group": "P4/nnc", "property": "Seebeck coefficient against doping and temperature", "of": {"carriers": "electrons"}, "method": {"name": "Boltzmann equation at a constant relaxation time, on r²SCAN's bands with spin–orbit coupling and without rVV10", "program": "The DFT code and BoltzTraP2 26.3.1", "known_error": "In our only tests with gaps over 1 eV in r²SCAN, on three oxides and TiCoSb, whose gaps reach 2.2 eV, it fell short of all 14 measured coefficients, typically by a third. Our checks add no k-points between the lines that a note describes, so a value can occasionally be off by several times what they show, above all where many bands cross near an edge, as in a supercell."}, "notes": ["Each mass is that of one parabolic band with as many electrons and the same conductivity or Seebeck coefficient.", "The values without an axis are for grains of all orientations side by side.", "While one sign of carrier conducts, the coefficient depends on how the relaxation time changes with energy, and not on its length. The second set of values has scattering in proportion to the density of states, which in doped crystals missed measurements by more, nearly always falling short, and sometimes had the wrong sign.", "The highest power factor is sought among the dopings of 10¹⁷ to 10²¹ per cm³ that give the coefficient the carriers' own sign, and leave the Fermi level within 0.5 eV of the gap.", "Doping only moves the Fermi level in the static crystal's bands, which is crude at 10²¹ per cm³. Phonon drag and polarons are left out, and whether the crystal can be so doped or so heated isn't calculated.", "The remaining notes are on the crystal's structure and ground state.", "Without spin–orbit coupling, the gap in r²SCAN+rVV10 of a compound of Pb, Bi or Po can be far wider than the real one, as it is in PbTe and Bi₂Te₃.", "With spin–orbit coupling a gap in r²SCAN+rVV10 is usually too narrow, so it needn't be nearer the real one than the gap without."], "caution": "The crystal's structure or ground state is in some doubt; see the notes after the results.", "structure": {"origin_choice": 2, "cell": {"a": 7.793, "c": 12.445}, "sites": [["Bi", "4e", 0.25, 0.25, 0.1235], ["Al", "4c", 0.25, 0.75, 0.75], ["Al", "4d", 0.25, 0.75, 0], ["Se", "16k", 0.0785, 0.5893, 0.1253]], "relaxed_in": "r²SCAN+rVV10", "starting_structure": "a calculated one from the Materials Project"}, "values": {"net_doping_per_cm3": [1e+18, 1e+19, 1e+20, 1e+21], "seebeck_coefficient_microvolt_per_K": {"300 K": [-664, -466, -266, -61], "600 K": [-698, -499, -300, -88], "900 K": [-711, -513, -313, -100]}, "seebeck_coefficient_with_scattering_by_density_of_states_microvolt_per_K": {"300 K": [-662, -464, -263, -34], "600 K": [-683, -484, -284, -64], "900 K": [-696, -498, -298, -82]}, "seebeck_coefficient_by_axis_microvolt_per_K": {"a": {"300 K": [-666, -468, -268, -61], "600 K": [-698, -500, -300, -88], "900 K": [-711, -513, -313, -100]}, "c": {"300 K": [-656, -457, -258, -64], "600 K": [-696, -498, -298, -90], "900 K": [-711, -513, -313, -102]}}, "conductivity_over_relaxation_time_1e18_per_ohm_m_s": {"300 K": [0.0081, 0.081, 0.81, 7.0], "600 K": [0.0063, 0.062, 0.61, 4.8], "900 K": [0.0046, 0.045, 0.45, 3.5]}, "conductivity_over_relaxation_time_by_axis_1e18_per_ohm_m_s": {"a": {"300 K": [0.0096, 0.096, 0.96, 8.4], "600 K": [0.0075, 0.075, 0.73, 5.8], "900 K": [0.0055, 0.054, 0.53, 4.1]}, "c": {"300 K": [0.0051, 0.051, 0.5, 4.1], "600 K": [0.0038, 0.038, 0.37, 2.9], "900 K": [0.0028, 0.027, 0.27, 2.1]}}, "undoped_seebeck_coefficient_microvolt_per_K": {"900 K": null}, "undoped_seebeck_coefficient_with_scattering_by_density_of_states_microvolt_per_K": {"900 K": -289}, "undoped_seebeck_coefficient_by_axis_microvolt_per_K": {"a": {"900 K": 21}, "c": {"900 K": 333}}, "undoped_conductivity_over_relaxation_time_1e18_per_ohm_m_s": {"900 K": 0.00013}, "undoped_conductivity_over_relaxation_time_by_axis_1e18_per_ohm_m_s": {"a": {"900 K": 0.00014}, "c": {"900 K": 0.0001}}, "undoped_carriers_of_each_sign_per_cm3": {"900 K": 1.3e+16}, "fermi_level_above_the_conduction_band_bottom_eV": {"300 K": [-0.15, -0.09, -0.03, 0.07], "600 K": [-0.34, -0.22, -0.1, 0.05], "900 K": [-0.55, -0.37, -0.19, 0.02]}, "conductivity_mass_in_electron_masses": {"300 K": [3.5, 3.5, 3.5, 4.1], "600 K": [4.5, 4.5, 4.6, 5.9], "900 K": [6.2, 6.2, 6.3, 8.1]}, "seebeck_mass_in_electron_masses": {"300 K": [3.8, 3.7, 3.6, 2.1], "600 K": [2.4, 2.4, 2.4, 1.6], "900 K": [1.8, 1.8, 1.7, 1.2]}, "highest_power_factor_over_relaxation_time_1e10_W_per_m_K2_s": {"300 K": 6.8, "600 K": 7.2, "900 K": 5.9}, "doping_at_that_power_factor_per_cm3": {"300 K": 3e+20, "600 K": 3e+20, "900 K": 3e+20}, "seebeck_coefficient_at_that_power_factor_microvolt_per_K": {"300 K": -182, "600 K": -197, "900 K": -203}, "gap_of_these_bands_eV": 1.8}, "ground_state": {"method": "r²SCAN+rVV10", "program": "dft", "energy_above_hull_meV_per_atom": 0, "magnetic_order": "none"}, "notes_on_the_results": {"notes": ["The bands have a gap of 1.80 eV, against a gap of 2.69 eV without spin–orbit coupling.", "The sums count the calculated bands' states within 1.2 eV of the band edges, with BoltzTraP2's limit on the Fermi function's argument (fd._FD_XMAX) set to 60. For the second set, our script finds the mean squared velocity at each energy in bins of 0.005 meV, on up to eight randomly shifted k-meshes.", "BoltzTraP2 interpolated the bands from 196 k-points that symmetry leaves distinct, and misses further points near the edges by about 2 meV. The crystal's lattice planes lie up to 12.4 Å apart, so each k-point near a band edge was put on a line of 12 across the zone, at right angles to those planes. As a check, the sums were repeated with lines of half as many, and with a Fourier series that is smoother from one line to the next, each time with other random shifts. That changes the given tables of Seebeck coefficients and conductivities by 5% or less, with a coefficient's size taken as at least 86 μV/K and at most 500. Any that it changes by over 5%, or doesn't give, is null, as is an axis's coefficient wherever its conductivity is. So is any mass or power factor that rests on one, or itself changes by over 10%, or whose best doping isn't settled.", "The undoped values hang on the gap, and the coefficient above all on the assumption that electrons and holes have the same relaxation time. At 900 K they hold only for a perfect crystal, since a real one's defects can outnumber so few carriers. At 300 and 600 K so few carriers cross the gap that they aren't given.", "The remaining notes are on the crystal's structure and ground state.", "The ground state's band edges weren't searched for again with spin–orbit coupling, so its gap with that may be too wide."]}, "run_times": {"this_property": ["r²SCAN single point (28 atoms, 18 k-points): 23 s on 4 vCPUs (AMD EPYC).", "r²SCAN single point (28 atoms, 75 k-points): 14 s on 16 vCPUs (AMD EPYC).", "r²SCAN single point with band energies, 6 runs (28 atoms, 18 k-points): from 11 s (bands at 8 k-points) to 19 s (bands at 30 k-points) on 16 vCPUs (AMD EPYC), summing to 1.7 min.", "r²SCAN+SOC single point with band energies (28 atoms, 18 k-points, bands at 12 k-points): 2.9 min on 4 vCPUs (Intel Xeon Platinum 8375C).", "r²SCAN+SOC single point with band energies, 2 runs (28 atoms, 18 k-points): 1.8 min (bands at 28 k-points) and 4.5 min (bands at 68 k-points) on 16 vCPUs (Intel Xeon).", "r²SCAN+SOC single point with band energies, 2 runs (28 atoms, 18 k-points, bands at 63 k-points): 2.1 to 2.5 min each on 16 vCPUs (Intel Xeon).", "BoltzTraP2, band interpolation and Boltzmann transport, 3 runs (28 atoms, 22 bands): from 8 s (160 irreducible k-points) to 9 s (196 irreducible k-points) on 4 vCPUs (AMD EPYC), summing to 26 s.", "Together these used 3.7 vCPU-hours."]}}